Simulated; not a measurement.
{"formula": "Cd3TeSe2", "space_group": "Fdd2", "property": "spin–orbit splittings at the band edges", "method": {"name": "r²SCAN with spin–orbit coupling", "program": "dft", "known_error": "In our tests on 11 semiconductors with no atom heavier than tellurium, r²SCAN's split-off energies were typically 5% under the measured ones (in Carrier and Wei, arXiv:cond-mat/0403409), while its gaps are usually too narrow, and its spin splittings have had only one test against measurement (Sakano et al., arXiv:1205.3005)."}, "notes": ["The bands, and so the gap, were made self-consistent with spin–orbit coupling, with no atom moved.", "The remaining notes are on the crystal's structure and ground state.", "Without spin–orbit coupling, a narrow gap in r²SCAN+rVV10 of a compound of Sb, Te, Hg or Tl can be too wide as well as too narrow.", "With spin–orbit coupling a gap in r²SCAN+rVV10 is usually too narrow, so it needn't be nearer the real one than the gap without."], "caution": "Some of these results are doubtful; see the notes after them.", "structure": {"cell": {"a": 8.821, "b": 26.462, "c": 12.468}, "sites": [["Cd", "16b", 0.0005, 0.2442, 0], ["Cd", "16b", 0.0106, 0.0804, 0.5064], ["Cd", "16b", 0.0111, 0.418, 0.5096], ["Te", "16b", 0.0012, 0.3309, 0.1297], ["Se", "8a", 0, 0, 0.1314], ["Se", "8a", 0, 0, 0.6313], ["Se", "16b", 0.0002, 0.1649, 0.13]], "relaxed_in": "r²SCAN+rVV10", "starting_structure": "a calculated one from the Alexandria database"}, "values": {"r²SCAN_gap_without_the_coupling_eV": 1.04, "r²SCAN_gap_with_the_coupling_eV": 0.87, "valence_top_at": "Γ", "conduction_bottom_at": "Γ", "valence_spin_splitting_meV": 0, "valence_spin_splitting_coefficient_α_eV_Å": "under 0.05", "conduction_spin_splitting_meV": 0, "conduction_spin_splitting_coefficient_α_eV_Å": "under 0.05"}, "ground_state": {"method": "r²SCAN+rVV10", "program": "dft", "energy_above_hull_meV_per_atom": 8, "magnetic_order": "none"}, "notes_on_the_results": {"notes": ["Without the coupling, the valence edge at Γ has three levels within 51 meV. With it, the second pair of levels there lies 29 meV lower than the first, and the third 331 meV lower. The closest fit to one threefold level has a split-off energy of 314 meV. That doesn't count as a value, since without the coupling another level lies only 159 meV beyond them, and may be among those pairs.", "Without the coupling, the conduction edge isn't a threefold level that lies clear of the other bands, so it gets no split-off energy.", "Spins at the valence edge: the band's two branches lie within 1 meV of each other. Near Γ they have no splitting that is linear in k, or one with a coefficient under 0.05 eV Å. The fit gives about 0.030, which is too small to be resolved here.", "Spins at the conduction edge: the band's two branches lie within 1 meV of each other. Near Γ they have no splitting that is linear in k, or one with a coefficient under 0.05 eV Å.", "The remaining notes are on the crystal's structure and ground state.", "The ground state's band edges weren't searched for again with spin–orbit coupling, so its gap with that may be too wide."]}, "run_times": {"this_property": ["r²SCAN single point, 2 runs (24 atoms): 21 s (15 k-points) and 79 s (48 k-points) on 4 vCPUs.", "r²SCAN single point with band energies, 2 runs (24 atoms, 15 k-points): 34 s (bands at 4 k-points) and 89 s (bands at 33 k-points) on 4 vCPUs.", "r²SCAN+SOC single point with band energies (24 atoms, 15 k-points, with a search for the band edges over many further k-points): 4.9 min on 16 vCPUs (AMD EPYC).", "Together these used 93 vCPU-minutes."]}}